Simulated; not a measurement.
{"formula": "Sr4PCl5", "space_group": "Immm", "property": "band gap", "method": {"name": "HSE06, without phonons or spin–orbit coupling, but for the values that name the coupling", "program": "dft", "known_error": "In our tests on 150 semiconductors to which it gave 1 to 4 eV, HSE06 missed the measured gap by 0.3 eV on average, and was up to about 1 eV too narrow in ionic ones."}, "caution": "The crystal's structure or ground state is in some doubt; see the notes after the results.", "values": {"band_gap_eV": 2.69, "gap_type": "direct", "valence_top_at": "Γ", "conduction_bottom_at": "Γ", "least_direct_gap_eV": 2.69, "band_gap_with_spin_orbit_eV": 2.68}, "structure": {"cell": {"a": 4.444, "b": 7.999, "c": 16.793}, "sites": [["Sr", "4g", 0, 0.2534, 0], ["Sr", "4i", 0, 0, 0.3168], ["P", "2c", 0.5, 0.5, 0], ["Cl", "2b", 0, 0.5, 0.5], ["Cl", "8l", 0, 0.2508, 0.1729]], "relaxed_in": "r²SCAN+rVV10", "starting_structure": "a calculated one from the Alexandria database"}, "ground_state": {"method": "r²SCAN+rVV10", "program": "dft", "energy_above_hull_meV_per_atom": 28, "band_gap_eV": 2.15, "magnetic_order": "none"}, "notes_on_the_results": {"notes": ["The gap with spin–orbit coupling is HSE06's, less the 0.01 eV that the coupling takes from the gap in r²SCAN on this structure.", "The remaining notes are on the crystal's structure and ground state.", "The crystal's relaxation moved far from the starting structure.", "The crystal's relaxation began in space group C2/m with 10 atoms in the primitive cell, and ended within 0.03 Å of the higher symmetry of space group Immm."]}, "run_times": {"this_property": ["HSE06 single point with band energies (10 atoms, 36 k-points, bands at 5 k-points): 18 s on 16 vCPUs (AMD EPYC).", "r²SCAN single point, 2 runs (10 atoms): 8 s (36 k-points) and 15 s (135 k-points) on 4 vCPUs (AMD EPYC).", "r²SCAN single point with band energies (10 atoms, 36 k-points, bands at 85 k-points): 7 s on 16 vCPUs (AMD EPYC).", "r²SCAN single point with band energies (10 atoms, 36 k-points, bands at 5 k-points): 9 s on 4 vCPUs (AMD EPYC).", "r²SCAN+SOC single point with band energies (10 atoms, 36 k-points, with a search for the band edges over many further k-points): 10 s on 16 vCPUs (AMD EPYC).", "Together these used 11 vCPU-minutes.", "Of these, the runs added for a study of the band edges with spin–orbit coupling (methods run: r²SCAN, r²SCAN+SOC) used 6.7 vCPU-minutes.", "A calculation may also rest on runs that weren't added for it."]}}